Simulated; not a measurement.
{"formula": "Sr3Ni6Si2P4", "space_group": "Immm", "property": "electric field gradients and quadrupole couplings", "method": {"name": "r²SCAN", "program": "our DFT code", "known_error": "In our tests on 74 crystals, 83 quadrupole couplings of various elements lay typically 10% from the measured ones, and within 25% four times in five, though small ones can be far off."}, "notes": ["The gradients are for atoms at rest. Vzz is the tensor's principal value of largest size. A coupling is the size of eQVzz/h, for the isotope's tabulated quadrupole moment Q (Stone, IAEA, INDC(NDS)-0833, 2021). A site's number counts its element's sites in the structure's order."], "caution": "Some of these results are doubtful; see the notes after them.", "structure": {"cell": {"a": 3.928, "b": 10.706, "c": 11.844}, "sites": [["Sr", "2a", 0, 0, 0], ["Sr", "4i", 0, 0, 0.3087], ["Ni", "4h", 0, 0.2296, 0.5], ["Ni", "8l", 0, 0.2612, 0.1563], ["Si", "4g", 0, 0.3849, 0], ["P", "8l", 0, 0.3343, 0.3362]], "relaxed_in": "r²SCAN", "starting_structure": "a calculated one, made by putting other elements into a structure from the Materials Project or the Crystallography Open Database and relaxing it with the learned potential PET-OMat"}, "values": {"sites": {"Sr1": {"Vzz_1e21_V_per_m2": -3.43, "asymmetry": 0.15, "isotope": "87Sr", "quadrupole_coupling_size_MHz": 25.3, "highest_NQR_line_MHz": 4.21}, "Sr2": {"Vzz_1e21_V_per_m2": 2.05, "asymmetry": 0.19, "isotope": "87Sr", "quadrupole_coupling_size_MHz": 15.1, "highest_NQR_line_MHz": 2.51}, "Ni1": {"Vzz_1e21_V_per_m2": 1.04, "asymmetry": 0.35, "Vzz_axis": "along b", "isotope": "61Ni", "quadrupole_coupling_size_MHz": 4.08, "highest_NQR_line_MHz": 2.08}, "Ni2": {"Vzz_1e21_V_per_m2": 1.3, "asymmetry": 0.68, "Vzz_axis": "at 64° to its shortest bond (to P)", "isotope": "61Ni", "quadrupole_coupling_size_MHz": 5.09, "highest_NQR_line_MHz": 2.73}, "Si": {"Vzz_1e21_V_per_m2": 0.8, "asymmetry": 0.96}, "P": {"Vzz_1e21_V_per_m2": 2.74, "asymmetry": 0.04}}}, "ground_state": {"method": "r²SCAN", "program": "our DFT code", "energy_above_hull_meV_per_atom": 63, "magnetic_order": "none"}, "notes_on_the_results": {"notes": ["By Löwdin's projections, Ni1's d orbitals hold 8.87 electrons, and dxy + dx²−y² − (dxz + dyz)/2 − dz² is −0.07, with z along the axis of Vzz; Ni2's d orbitals hold 8.86 electrons, and dxy + dx²−y² − (dxz + dyz)/2 − dz² is −0.03, with z along the axis of Vzz. These counts move charge from anions to cations, so they compare only between sites with like neighbours, and to about 0.03 electron. A positive imbalance makes Vzz more positive, but uneven p orbitals, which aren't counted, often outweigh it.", "The gradient at Ni1 and Ni2 is less sure than the known error says. In our repeats of gradients over 0.3 × 10²¹ V/m² that passed our other checks, our DFT code's and VASP's sizes differed by over a quarter at 17 of 48 sites of Ni and 12 of 44 of Ir, against 4% of all others.", "At Sr1, Sr2, Si and P, a coarser mesh of k-points may change the gradient by up to a quarter, or by 0.04 × 10²¹ V/m² where it is small.", "Where the asymmetry is near 1, Vzz's sign and axis say little."]}, "run_times": {"this_property": ["Our DFT code, r²SCAN single point with electric field gradients, 2 runs (15 atoms): 14 s (375 k-points) and 28 s (768 k-points) on 16 vCPUs (AMD EPYC).", "Our DFT code, r²SCAN single point (15 atoms, 375 k-points): 21 s on 16 vCPUs (AMD EPYC).", "Together these used 17 vCPU-minutes."]}}